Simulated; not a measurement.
{"formula": "Hf2Au", "space_group": "I4/mmm", "property": "the formation energy and the cohesive energy", "method": {"name": "the RPA on formation and cohesion, starting from the crystal as relaxed in r²SCAN", "program": "VASP 6.6.1", "as_run": ["VASP calculated the energy by the RPA, with exact exchange, on r²SCAN's orbitals, for the structure that r²SCAN relaxed, and moved no atom."], "by_quantity": ["formation energy, cohesive energy: RPA"], "in_general": "Exact exchange plus correlation in the random-phase approximation (RPA), on r²SCAN's orbitals, for the relaxed crystal, its elements and most free atoms, without vibrations. It takes metals and magnets. In our tests it missed 41 measured formation enthalpies by 0.05 eV per atom on average, and r²SCAN by 0.07. Twelve light insulators' cohesive energies were 0.1 to 0.4 eV per atom below the measurements in Goldzak et al. (2022). VASP gives the exchange and correlation energies. In a second check, our DFT code repeats them for the crystal and most elements, but no free atom. Our own scripts combine and extrapolate runs with several cutoffs, k-meshes, boxes and frozen cores.", "caveats": ["The error is judged from the changes with the k-mesh and from tests against a second program. The cohesive energy's error also has an allowance for the free atoms, which is largest, and partly a guess, for an open d shell. Both errors leave out the RPA's own error.", "The RPA's orbitals, r²SCAN's and not PBEsol's, were chosen here partly because they matched measured energies and volumes slightly better, in tests that may have included this crystal."]}, "notes": ["VASP calculated the energy by the RPA, with exact exchange, on r²SCAN's orbitals, for the structure that r²SCAN relaxed, and moved no atom.", "The error is judged from the changes with the k-mesh and from tests against a second program. The cohesive energy's error also has an allowance for the free atoms, which is largest, and partly a guess, for an open d shell. Both errors leave out the RPA's own error. The calculations went as far as 216 k-points for Hf₂Au."], "structure": {"cell": {"a": 3.228, "c": 11.683}, "sites": [["Hf", "4e", 0, 0, 0.338], ["Au", "2a", 0, 0, 0]], "relaxed_in": "r²SCAN", "starting_structure": "a measured one from the Crystallography Open Database"}, "values": {"formation_energy_by_the_RPA_in_eV_per_atom": -0.43, "cohesive_energy_by_the_RPA_in_eV_per_atom": 5.75}, "notes_on_the_results": {"notes": ["Formation energy by the RPA: −0.43 ± 0.03 eV per atom, from hcp Hf (space group P6_3/mmc) and fcc Au (space group Fm-3m), whose energies were found beforehand. Solid Hf and Au are as r²SCAN+rVV10 relaxed them.", "r²SCAN itself gives a formation energy of −0.461 eV per atom.", "Cohesive energy by the RPA: 5.75 ± 0.18 eV per atom, from free atoms, without zero-point motion. For comparison, it gives 6.3 ± 0.3 for hcp Hf and 3.29 for fcc Au, in eV per atom.", "r²SCAN itself gives a cohesive energy of 5.84 eV per atom. All of these leave out spin–orbit coupling, which lowers a free atom of Hf, whose shell is open. That alone would make a measured cohesive energy lower."], "on_the_method": {"uncertainty_of_the_calculation": {"formation energy": "0.03 eV per atom", "cohesive energy": "0.18 eV per atom"}}}, "run_times": {"this_calculation": ["Choice of k-meshes: 1 s on 4 vCPUs (Intel Xeon).", "VASP, r²SCAN ground state (3 atoms, 18×18×18 k-mesh): 1.8 min on 16 vCPUs (Intel Xeon).", "VASP, RPA@r²SCAN total energy with its ground state (3 atoms, 3×3×3 k-mesh, 400 eV cutoff, all bands, 267 eV response cutoff): 4.3 min on 32 vCPUs (AMD EPYC).", "VASP, RPA@r²SCAN total energy at reduced cutoffs with its ground state, 2 runs (3 atoms, 320 eV cutoff, bands to 188 eV, 128 eV response cutoff): 38 s (3×3×3 k-mesh) and 2.9 min (4×4×4 k-mesh) on 16 vCPUs.", "VASP, RPA@r²SCAN total energy at reduced cutoffs with its ground state (3 atoms, 6×6×6 k-mesh, 320 eV cutoff, bands to 188 eV, 128 eV response cutoff): 9.6 min on 32 vCPUs (AMD EPYC).", "Together these used 8.8 vCPU-hours."]}}